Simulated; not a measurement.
{"formula": "SrAgAsO4", "space_group": "Cmcm", "property": "point defect", "of": {"defect": "Ag on Sr's site"}, "method": {"name": "HSE06 supercell at one k-point, with the atoms held where r²SCAN left them after a search in PBEsol, and corrected for its size", "program": "VASP 6.6.1, with our DFT code for the band gap and the permittivities, and pydefect 0.10.1 for the correction", "known_error": "This sort of defect wasn't checked systematically, but donors' levels deeper than 0.1 eV were 0.3 eV from measured ones on average, and anion vacancies' 0.5 eV; it binds localised holes less deeply than our study in r²SCAN, by up to 2 eV in the widest gaps."}, "notes": ["Charges from +1 to −3 were calculated, in a supercell of 84 atoms whose images lie 9.7 Å apart. There, at one mean-value k-point, away from Γ, VASP relaxed 16 defect structures with PBEsol, and then, with r²SCAN, the best at each charge that the defect held. A relaxation stops, often at its first step in the second functional, once it is predicted to gain under 4 meV more in the first or 8 meV in the second, and that gain is counted. One that runs out of steps may have up to 50 meV left. The size correction (after Kumagai and Oba) uses a static permittivity of 7.4 to 13.7 by axis.", "Where Ag has a partly filled d or f shell, its levels are less sure, since its structures and spins come from semilocal functionals, and a hybrid too can misplace such a shell.", "Only the nearest neighbours are listed, so longer bonds may be left out.", "The remaining notes are on the crystal's structure and ground state.", "r²SCAN puts Cu's and Ag's filled d levels too high, so such a compound's gap is typically 0.8 to 1.5 eV too narrow, and can close."], "caution": "Some of these results are doubtful; see the notes after them.", "values": {"host_band_gap_eV": 3.12, "stable_charges": [0, -1], "further_charges_may_be_stable": true, "transition_levels": [{"charges": "0/-1", "above_valence_band_eV": null, "below_conduction_band_eV": null}]}, "structure": {"cell": {"a": 6.1, "b": 9.677, "c": 7.206}, "sites": [["Ag", "4c", 0, 0.3146, 0.25], ["Sr", "4a", 0, 0, 0], ["As", "4c", 0, 0.647, 0.25], ["O", "8f", 0, 0.2521, 0.5593], ["O", "8g", 0.2231, 0.541, 0.25]], "relaxed_in": "r²SCAN", "starting_structure": "a calculated one, made by putting other elements into a structure from the Materials Project or the Crystallography Open Database and relaxing it with the learned potential PET-OMat"}, "ground_state": {"method": "r²SCAN", "program": "our DFT code", "energy_above_hull_meV_per_atom": 37, "magnetic_order": "none"}, "notes_on_the_results": {"notes": ["VASP then ran HSE06 on three of the defect's structures and on the perfect cell, with the atoms held. Those are the states that were stable in r²SCAN or might become so, with any other spin that lay lowest in PBEsol but that neither of the two could hold, and the hybrid hasn't tested any other charge. The valence-band top is the perfect cell's highest level, moved by r²SCAN's step from its k-point to the true top, and the gap of 3.1 eV is HSE06's by our DFT code.", "As the Fermi level rises through the gap, the defect's charge goes from 0 to −1. (0/−1) isn't settled: at a charge of 0, the study in r²SCAN, with self-interaction taken out, traps its hole, and the hybrid binds it less than that study does, and by under 0.6 eV if at all, on a structure from that study. It isn't known whether the defect can turn positive.", "Counting from the valence-band top, the study from r²SCAN's energies, in the same gap, has (0/−1) at 1.38 eV. That study's energy at a charge of 0 isn't plain r²SCAN's, whose self-interaction tends to spread a carrier. The trapped hole's energy is taken from its orbital, as calculated in the same structure without that carrier.", "At a charge of −1, it has 6 O at 2.45 to 2.50 Å, where Sr had 6 O at 2.49 Å.", "With self-interaction taken out, the study in r²SCAN traps a hole 1.38 eV from the valence-band top, at a charge of 0. Methods can differ by half an eV or more on such a carrier, even on one structure.", "These further numbers aren't settled. A state at a charge of 0 isn't counted, since a carrier is bound less than in r²SCAN with its self-interaction taken out. If it is counted, then by HSE06's own states, at 0 and −1, (0/−1) lies 0.56 eV above the valence-band top.", "No starting structure put a second hole into the first one's distortion, so a state with two may lie lower than any here, which would deepen its level or add one.", "HSE06 often makes so wide a gap too narrow, by a few tenths of an eV or, in the widest, by over 2 eV, so levels may lie further from one edge or both than is given, and one just inside the true gap may be missed."]}, "run_times": {"this_property": ["Our DFT code, r²SCAN single point (14 atoms, 48 k-points): 7 s on 4 vCPUs (Intel Xeon).", "Our DFT code, HSE06 single point with band energies (14 atoms, 48 k-points, bands at 3 k-points): 52 s on 16 vCPUs (AMD EPYC).", "Our DFT code, r²SCAN single point with band energies (14 atoms, 90 k-points, bands at 4 k-points): 12 s on 4 vCPUs (Intel Xeon).", "Our DFT code, r²SCAN DFPT Γ-point phonons, permittivity and Born charges with their ground state (14 atoms, 72 k-points, further k-points of its own for the field's response): 6.0 min on 4 vCPUs (AMD EPYC 7R43).", "pydefect, finite-size charge corrections, 24 runs: 2 to 4 s each on 4 vCPUs, summing to 63 s.", "Its runs, timed or not, include those on the perfect crystal, and the semilocal search for the defect's structures."]}}